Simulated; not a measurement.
{"formula": "Hf2Pt3", "space_group": "I4/mmm", "property": "Bader charges", "method": {"name": "r²SCAN, with Bader's analysis of the density", "program": "our DFT code", "known_error": "In our tests on over 100 crystals, our DFT code's and VASP's mean charges of an element differed by 0.01 e in the median, and by about 0.3 e at most, in perchlorates, where our DFT code's match a calculation with all the electrons."}, "notes": ["Sites are numbered by element in the order of the structure's list, and are given only where an element's atoms differ by 0.05 e or more.", "A Bader charge is not an oxidation state: in a salt it's usually smaller, and in an alloy it also counts how the atoms share the space.", "Our own script averages the atoms' charges, and gives any maximum of the density on a bond between two like atoms of a non-metal or metalloid to those atoms.", "Electrons between the atoms, as in an electride, count as an atom's unless the density has a maximum there.", "The values leave out spin–orbit coupling."], "values": {"mean_charges_e": {"Hf": 1.9, "Pt": -1.27}, "charges_of_unlike_sites_e": {"Pt1": -1.52, "Pt2": -1.14}, "mean_basin_volumes_Å3": {"Hf": 12.3, "Pt": 21.2}}, "structure": {"cell": {"a": 3.463, "c": 14.693}, "sites": [["Hf", "4e", 0, 0, 0.3891], ["Pt", "2a", 0, 0, 0], ["Pt", "4e", 0, 0, 0.1945]], "relaxed_in": "r²SCAN", "starting_structure": "a calculated one from the Materials Project"}, "ground_state": {"method": "r²SCAN", "program": "our DFT code", "energy_above_hull_meV_per_atom": 15, "magnetic_order": "none"}, "run_times": {"this_property": ["Our DFT code, r²SCAN single point with Bader charges (5 atoms, 1,125 k-points): 22 s on 4 vCPUs (AMD EPYC)."]}}